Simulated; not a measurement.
{"formula": "NaRhZrO4", "space_group": "Imma", "property": "self-trapping of a carrier as a small polaron", "of": {"carrier": "electron"}, "method": {"name": "r²SCAN supercell at one k-point, searched from several distortions in PBEsol, with the carrier's self-interaction avoided by taking its energy from an orbital of the distorted, neutral cell and its forces from a run with a twentieth of it, and corrected for the cell's size", "program": "VASP 6.6.1, with our DFT code for the permittivities, and pydefect 0.10.1 for the correction", "known_error": "In 34 cases in oxides and halides, of which only three were free holes, it agreed with measurement on whether a carrier traps itself."}, "notes": ["The supercell has 84 atoms, and its images lie 10.7 Å apart. In that cell, at one mean-value k-point, away from Γ, VASP relaxed two starting distortions with PBEsol, and then with r²SCAN the two lowest that stayed localised. In r²SCAN, at that k-point, the undistorted cell's lowest empty orbital is 70% on Rh, 23% on O and 7% on Zr, counting only what lies within spheres about the atoms, which would miss much of it if it is s-like. The electron's level is the energy of the lowest empty orbital of the distorted, neutral cell.", "The remaining notes are on the crystal's structure and ground state.", "In our tests on compounds of Rh, Ir, Pd, Pt or Au with oxygen or a halogen, the gap in r²SCAN was typically 30 to 50% narrower than HSE06's, which may itself be too wide."], "values": {"trapping_energy_eV": null}, "structure": {"cell": {"a": 6.469, "b": 6.528, "c": 8.451}, "sites": [["Na", "4e", 0, 0.25, 0.6178], ["Rh", "4c", 0.25, 0.25, 0.25], ["Zr", "4a", 0, 0, 0], ["O", "8h", 0, 0.0485, 0.2469], ["O", "8i", 0.2067, 0.25, 0.0043]], "relaxed_in": "r²SCAN", "starting_structure": "a calculated one from the Alexandria database"}, "ground_state": {"method": "r²SCAN", "program": "our DFT code", "energy_above_hull_meV_per_atom": 107, "magnetic_order": "none"}, "notes_on_the_results": {"notes": ["Self-trapping energy: not settled, since from one starting structure its level reached the other band edge, which a semilocal gap puts too near, and the method can't follow it there. Another starting structure left the electron on a single Rh (one with 6 O neighbours), where it gains 0.78 eV over a free one at the conduction-band bottom, so by this method the trapping energy is at least that.", "In that state its level lies 1.91 eV below the conduction-band bottom. These numbers, and the structure below, are only for information and may be wrong.", "64% of its orbital is on one Rh, with 20% in all on two O nearby. The Rh's 6 bonds to O, of 2.09 Å, lengthen by between 0.01 and 0.26 Å.", "These energies already include pydefect's correction for the cell's small size, mostly for the ions' polarisation beyond it. It lowers the electron's energy by 0.30 eV and deepens its level by 0.60 eV, but those parts depend on the supercell. The correction uses a high-frequency permittivity of 4.3 to 5.6 by axis, and a static permittivity of 17 to 20 by axis."]}, "run_times": {"this_property": ["Our DFT code, r²SCAN single point (14 atoms, 4×4×4 k-mesh): 6 s on 4 vCPUs (Intel Xeon).", "Our DFT code, r²SCAN DFPT Γ-point phonons, permittivity and Born charges with their ground state (14 atoms, 96 k-points, further k-points of its own for the field's response): 65 s on 16 vCPUs (Intel Xeon).", "pydefect, finite-size charge corrections, 4 runs: 3 to 4 s each on 4 vCPUs (AMD EPYC), summing to 14 s."]}}